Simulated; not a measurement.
{"formula": "Ag(C4H4N2)(NO2)", "space_group": "C2/c", "property": "refractive index and optical absorption", "method": {"name": "r²SCAN+rVV10 by independent particles, moved to HSE06's gap, without excitons, local fields, phonons or spin–orbit coupling", "program": "dft", "known_error": "In our tests on 54 crystals with direct gaps over 1.2 eV, it missed the refractive index measured below the gap by 3% on average, while Abbe numbers were about a quarter too high, and absorption near the edge was often only half the measured."}, "notes": ["Local fields, which are strong in a molecule or a molecular ion, would lower the index most along its bonds, and can halve the birefringence, though they hardly changed a carbonate's.", "The onsets share the error of HSE06's gap. In our tests on 80 compounds of Cu or Ag, HSE06 missed the measured gap by 0.35 eV on average, and was usually too narrow.", "Coordinates of k are in the reciprocal axes of the conventional cell.", "The remaining notes are on the crystal's structure and ground state.", "Another structure of this formula may hold other molecules, as an isomer does, and then isn't a form of the same compound.", "r²SCAN+rVV10 puts Cu's and Ag's filled d levels too high, so such a compound's gap is typically 0.6 to 1.1 eV too narrow, and can close."], "caution": "The crystal's structure or ground state is in some doubt; see the notes after the results.", "structure": {"cell": {"a": 12.072, "b": 7.891, "c": 6.026, "beta": 96.54}, "sites": [["Ag", "4e", 0, 0.035, 0.25], ["C", "8f", 0.1676, 0.335, 0.3814], ["C", "8f", 0.242, 0.0815, 0.5049], ["O", "8f", 0.0736, 0.2503, 0.8648], ["N", "4e", 0, 0.6651, 0.25], ["N", "8f", 0.1598, 0.1663, 0.3865], ["H", "8f", 0.101, 0.4051, 0.2865], ["H", "8f", 0.2359, 0.0554, 0.0088]], "relaxed_in": "r²SCAN+rVV10", "starting_structure": "a measured one from the Crystallography Open Database"}, "values": {"refractive_index_at_long_wavelengths": 1.86, "electronic_permittivity": 3.45, "refractive_index_at_589_nm": 1.92, "refractive_index_at_589_nm_by_polarisation": {"at 34° from c": 1.65, "along b": 1.99, "at 40° from a": 2.08}, "birefringence_at_long_wavelengths": 0.403, "birefringence_at_589_nm": 0.437, "abbe_number": 17, "onset_of_direct_absorption_at_1_per_μm_eV": 2.95, "onset_above_band_gap_eV": 0.06, "onset_of_direct_absorption_at_10_per_μm_eV": 4.84, "direct_absorption_at_589_nm_per_μm": 0, "efficiency_of_an_ideal_solar_cell_0.5_μm_thick_by_direct_absorption_percent": 4.7}, "ground_state": {"method": "r²SCAN+rVV10", "program": "dft", "energy_above_hull_meV_per_atom": 469, "magnetic_order": "none"}, "notes_on_the_results": {"notes": ["Every transition is moved up by 1.20 eV, which makes the least direct gap 2.89 eV, as in HSE06. That is also its band gap.", "The transition across r²SCAN+rVV10's least direct gap, at the zone-boundary point k = (1, 0, 0), is weak: its Kane energy 2|p|²/m is 0.17 eV, as a mean over polarisations. No transition at that point up to 3.0 eV higher has a mean Kane energy of 1 eV.", "Some polarisation reaches 1 per μm at 2.89 eV, and at 3.30 eV all of them do, a spread of 0.40 eV. The first polarisation lies along c and the last nearly perpendicular to the bc plane, 84° apart.", "Up to 10 eV, the mean ε₂, smoothed, has 5 peaks, of which the lowest in energy and the most prominent are 0.67 at 3.5 eV, 4.0 at 6.5 eV, 3.6 at 7.5 eV and 2.9 at 8.9 eV.", "Sunlight (AM1.5G) offers 2.5 mA/cm² above the band gap of 2.89 eV, of which a film 500 nm thick on a mirror, with no reflection at its front, absorbs 2.0. With only the radiative loss of a perfect absorber with that gap, a film's efficiency would be 4.7%.", "The remaining notes are on the crystal's structure and ground state.", "Its volume ends 7% smaller than in the measured structure from which it began.", "Another structure of this formula, a measured one (COD 7201960) in space group Pca2_1, lies 219 meV per atom below the crystal."]}, "run_times": {"this_property": ["HSE06 single point with band energies (28 atoms, 36 k-points, bands at 4 k-points): 28 s on 16 vCPUs (AMD EPYC).", "r²SCAN+rVV10 single point with independent-particle optics, 2 runs (28 atoms, 60 k-points): 12 s (1 k-point for the optics, 37 empty bands) and 1.7 min (69 empty bands) on 16 vCPUs (AMD EPYC).", "Together these used 38 vCPU-minutes."]}}